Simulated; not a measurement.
{"formula": "NaNbSe2", "space_group": "P6_3/mmc", "property": "spin–orbit splittings at the band edges", "method": {"name": "r²SCAN with spin–orbit coupling", "program": "dft", "known_error": "In our tests on 11 semiconductors with no atom heavier than tellurium, r²SCAN's split-off energies were typically 5% under the measured ones (in Carrier and Wei, arXiv:cond-mat/0403409), while its gaps are usually too narrow, and its spin splittings have had only one test against measurement (Sakano et al., arXiv:1205.3005)."}, "notes": ["The bands, and so the gap, were made self-consistent with spin–orbit coupling, with no atom moved.", "The crystal has an inversion, which with time reversal keeps every level twofold, so no band's spins are split.", "Coordinates of k are in the reciprocal axes of the conventional cell."], "values": {"r²SCAN_gap_without_the_coupling_eV": 0.7, "r²SCAN_gap_with_the_coupling_eV": 0.69, "valence_top_at": "Γ", "conduction_bottom_at": "near k = (0.16, 0.16, 0)", "valence_spin_splitting_meV": 0, "valence_spin_splitting_coefficient_α_eV_Å": 0, "conduction_spin_splitting_meV": 0, "conduction_spin_splitting_coefficient_α_eV_Å": 0}, "structure": {"cell": {"a": 3.565, "c": 14.838}, "sites": [["Na", "2a", 0, 0, 0], ["Nb", "2b", 0, 0, 0.25], ["Se", "4f", "1/3", "2/3", 0.1395]], "relaxed_in": "r²SCAN", "starting_structure": "a calculated one from the Materials Project"}, "ground_state": {"method": "r²SCAN", "program": "dft", "energy_above_hull_meV_per_atom": 0, "magnetic_order": "none"}, "notes_on_the_results": {"notes": ["Without the coupling, neither edge is a threefold level that lies clear of the other bands, so no split-off energy is given.", "The remaining notes are on the crystal's structure and ground state.", "At its size, the gap in r²SCAN is typically 20 to 40% too narrow, by our tests, and can be under half the real one."]}, "run_times": {"this_property": ["r²SCAN+SOC single point with band energies (8 atoms, 128 k-points, with a search for the band edges over many further k-points): 8 s on 16 vCPUs (AMD EPYC)."]}}